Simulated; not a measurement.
{"formula": "NaAcI4", "space_group": "C2/m", "property": "Bader charges", "method": {"name": "r²SCAN+rVV10, with Bader's analysis of the density", "program": "our DFT code", "known_error": "In our tests on over 100 crystals, our DFT code's and VASP's mean charges of an element differed by 0.01 e in the median, and by about 0.3 e at most, in perchlorates, where our DFT code's match a calculation with all the electrons."}, "notes": ["A Bader charge is not an oxidation state: in a salt it's usually smaller, and in an alloy it also counts how the atoms share the space.", "Our own script averages the atoms' charges, and gives any maximum of the density on a bond between two like atoms of a non-metal or metalloid to those atoms.", "The values leave out spin–orbit coupling.", "The remaining notes are on the crystal's structure and ground state.", "The gap of a halide in r²SCAN+rVV10 is typically 25 to 35% too narrow, by our tests.", "With spin–orbit coupling a gap in r²SCAN+rVV10 is usually too narrow, so it needn't be nearer the real one than the gap without."], "structure": {"cell": {"a": 16.024, "b": 4.767, "c": 7.932, "beta": 118.96}, "sites": [["Na", "2a", 0, 0, 0], ["Ac", "2d", 0, 0.5, 0.5], ["I", "4i", 0.1337, 0, 0.4665], ["I", "4i", 0.3753, 0, 0.0383]], "relaxed_in": "r²SCAN+rVV10", "starting_structure": "a calculated one from the Alexandria database"}, "values": {"mean_charges_e": {"Na": 0.87, "Ac": 2.04, "I": -0.73}, "mean_basin_volumes_Å3": {"Na": 10.4, "Ac": 26.9, "I": 56.1}}, "ground_state": {"method": "r²SCAN+rVV10", "program": "our DFT code", "energy_above_hull_meV_per_atom": 89, "magnetic_order": "none"}, "run_times": {"this_property": ["Our DFT code, r²SCAN+rVV10 single point with Bader charges (6 atoms, 144 k-points): 2.0 min on 4 vCPUs (Intel Xeon)."]}}